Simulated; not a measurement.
{"fragment": "N", "formula": "N", "face": "hexagonal MoSi₂(10-11)", "about": "Part of a network of reactions for the thermal atomic layer deposition of MoSi2 on itself. The slab was cut from the crystal at rev-vdW-DF2's lattice (a = 4.612, c = 6.600 Å), and is 6.8 Å thick, with its lowest 45% of atoms held and Si outermost. In rev-vdW-DF2 it had the lowest surface energy, by only 0.7%, of 24 endings of 6 low-index faces that aren't polar, each in its smallest cell, at chemical potentials midway between those of the film's equilibria with its two neighbouring solids. In rev-vdW-DF2's tests of this slab with Cl, CO and an adatom, a finer k-mesh than the energies' moved an energy of adsorption by up to 0.02 eV (1.5%), a wider cell (where the site was the same) by 0.02 eV (1.3%), and more held layers by 0.03 eV (2.0%), where the percentages are of those energies' mean size. The solid MoSi2 of a cycle's reactions is the usual form, against which this one's static energy is +0.028 eV an atom in rev-vdW-DF2. The film is taken to be this form of the crystal, though it may grow in another, or be amorphous.", "method": "Plane-wave PAW DFT. rev-vdW-DF2 made the structures and vibrations, from starts that learned potentials proposed, and r²SCAN+rVV10, optB88-vdW and RPBE are single points on those structures. optB88-vdW is close kin to rev-vdW-DF2, so their agreement shows little, and RPBE has no dispersion, so it binds large fragments too weakly. A star marks what is adsorbed. Each fragment is alone in its cell on a clean face, where a film that grows is crowded and rough. Energies are electronic, with no zero-point energy unless they say so. The slab is Mo18Si42, with its lowest 27 atoms held, in a cell of 1.07 nm² by 20 Å, with a dipole correction. Its k-mesh is 2×2 shifted for structures and 3×3 for energies, which are extrapolated from a Gaussian smearing of 0.2 eV. Each energy had a search for lower electronic states. rev-vdW-DF2's also tested for a magnet, and the other methods have spin only where it found one. Free molecules and solids were relaxed in rev-vdW-DF2 too, in cells and meshes of their own, and each method has one cutoff for them and the slab. Atoms count as bonded within 1.22 times the sum of their covalent radii plus 0.1 Å, and hollows of different stacking aren't told apart. Wavenumbers are with the slab held still, so by the reduced mass the stretch of a bond to one of its atoms is too low, by up to about half where that atom is much the lighter.", "search": "The learned potential PET-MAD relaxed 32 starts, which were made by docking it at random sites. Another learned potential relaxed 48 more starts. DFT relaxed 5 of the proposed structures.", "known_errors": ["Against 9 binding energies of H, O and small molecules on Ru, Rh and Ir, derived from measurements, the mean absolute error was 0.33 eV (29% of the mean size) in rev-vdW-DF2, 0.49 (43%) in r²SCAN+rVV10, 0.33 (29%) in optB88-vdW and 0.29 (25%) in RPBE. In rev-vdW-DF2, all of them were too strong. RPBE's error is mostly that of NH₃ and two alkanes, which it binds too weakly or not at all. In rev-vdW-DF2, 7 differences between them of over 0.2 eV (0.61 on average) were 25% off, and 100% had the right sign. So rev-vdW-DF2 missed our pass mark (0.2 eV and 25%, with differences under 50% off and 85% right in sign). Trends between faces are barely tested. No measured case had a halogen, a precursor or a large ligand, or was on Mo or a compound.", "A random 75 early fragments were searched again, about three times as hard and from another seed. In rev-vdW-DF2 that found a state over 0.1 eV lower (3% of a mean formation energy) in 6 of them, by at most 0.8 eV. The larger ones among them had had about 50 to 65 starts on PET-MAD, where later ones have 112."], "formation_energy_eV": {"reaction": "NH3(g) → N* + 1.5 H2(g)", "rev-vdW-DF2": 0.34, "r²SCAN+rVV10": 0.5, "optB88-vdW": 0.21, "RPBE": 0.72, "range": "0.51 eV, 115% of their mean size (0.29 eV without RPBE)", "signs": "agree"}, "in_rev-vdW-DF2": {"bonded": "N to 1 Mo and 2 Si", "bonds_to_the_slab_Å": {"N1–Si(s)": [1.77, 1.78], "N1–Mo(s)": [2.11]}, "bader_charge_e": -1.91, "work_function_eV": {"clean": 5.07, "with_it": 5.14}, "d_band_centre_of_the_bonded_atoms_when_clean_eV": -0.1, "largest_move_of_a_slab_atom_Å": 0.29, "wavenumbers_cm-1": "379 474 649", "poses_and_their_eV_above_it_on_the_structures_mesh": [["N to 1 Mo and 2 Si", 0.0], ["N to 1 Mo and 2 Si", 0.07], ["N to 2 Mo and 2 Si", 0.09], ["N to 2 Mo and 3 Si", 0.12], ["N to 3 Si", 0.29]], "structure_Å": "N1 0.00 0.00 0.42; Mo(s) -1.26 -0.45 -1.20; Si(s) 1.18 -0.99 -0.48; Si(s) 0.04 1.75 0.16"}, "run_times": ["a search for a fragment's poses with the learned potential PET-MAD (61 atoms): 43 s on 16 vCPUs (AMD EPYC).", "relaxations with a learned potential, and not DFT (61 atoms): 5 s on one shared H100.", "rev-vdW-DF2 relaxation of a slab, 6 runs (60 to 61 atoms): 30 to 109 s each on 16 vCPUs (AMD EPYC, Intel Xeon).", "rev-vdW-DF2 single point on a slab, with a search for lower electronic states, 3 runs (60 to 61 atoms): 14 to 332 s each on 16 vCPUs (AMD EPYC, Intel Xeon).", "r²SCAN+rVV10 single point on a slab, with a search for lower electronic states, 2 runs (60 to 61 atoms): 54 to 64 s each on 16 vCPUs (AMD EPYC, Intel Xeon).", "optB88-vdW single point on a slab, with a search for lower electronic states, 2 runs (60 to 61 atoms): 53 to 62 s each on 16 vCPUs (Intel Xeon).", "RPBE single point on a slab, with a search for lower electronic states, 2 runs (60 to 61 atoms): 12 to 15 s each on 16 vCPUs (AMD EPYC).", "rev-vdW-DF2 force constants of an adsorbate by finite differences in the DFT code (61 atoms): 182 s on 16 vCPUs (Intel Xeon)."]}